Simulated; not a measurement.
{"material": "Ti₂Ga₃ on ZnSe(001)", "family": "metallic compounds on III–V and II–VI semiconductors", "design": {"semiconductor": "ZnSe", "face": "(001)", "contact": "Ti2Ga3"}, "name": "Ti₂Ga₃ on ZnSe(001)", "semiconductor": "ZnSe", "semiconductor_face": "(001)", "contact": "Ti2Ga3", "contact_structure": "relaxed from COD 1522704", "contact_space_group": "P4/m", "spin": "none, so any magnetic order is left out", "terminating_element": null, "segregated_element": null, "method": "Periodic cells of alternating semiconductor and contact, each with two interfaces and its own orientation of the contact, which takes the strain. The learned potential PET-MAD chose each cell's endings and arrangement. Our DFT code then relaxed all but the semiconductor's middle in r²SCAN (PAW, 480 eV). A barrier joins r²SCAN's Fermi level to the bulk's HSE06 band edges through the electrostatic potential in that middle, with spin–orbit coupling in the valence edge. It and the interface energy are means of the cell's two interfaces. The interface energy is against the bulk semiconductor and the strained contact, whose strain energy is the learned potential's, at the chemical potentials given, which are in the middle of any range that is left free, and against the pure element for any added atoms. That with no reservoir has each cell at the potentials that favour it least, of those that the two crystals allow. A relaxation has settled once its forces are under 0.12 eV/Å and the next step promises under 0.03 eV, or once they are under 0.35 eV/Å and two steps have gained under 0.03 eV.", "check_against_measurements": {"summary": "This method failed its comparison with measurements on such contacts. Against 47 published barriers of cleanly laid contacts on III–V crystals, nearly all pure metals and two on an antimony-covered face, it was 0.30 eV off (root mean square), and 0.19 eV too low on average. The difference between two contacts on one crystal was 0.22 eV off, which is worse than the 0.17 eV of predicting none, though the difference between two semiconductors under one metal did beat that. These compounds, the ordered alloys and interface energies are unchecked. So these values are this method's, and aren't known to be a real contact's.", "properties": {}}, "notes": ["every interface is clean and at 0 K; the search lets the outer 3 to 4 Å of each crystal mix, which for a reactive metal can take up most or all of the contact, as that may be only 11 Å thick", "the search is short and can miss the lowest arrangement, and the barriers have no image lowering or band bending", "the k-mesh is shifted to leave out the zone's centre, so states at a band's very edge aren't sampled; a negative barrier means that the Fermi level lies in the band, and its size is rough", "VASP supplied the band edges' small steps from the k-mesh to the true extrema, and the spin–orbit shift", "the comparison with measurements above has no II–VI crystal; in a separate one, electron barriers on ZnS, ZnTe and CdTe were nearly 0.4 eV too low"], "caution": "Some of these results are doubtful; see the notes after them.", "electron_barrier_eV": 0.96, "hole_barrier_eV": 1.33, "hse06_band_gap_eV": 2.29, "interface_energy_J_per_m2": 0.37, "interface_energy_with_no_reservoir_J_per_m2": 1.49, "values_are": "means over the cells", "cells_without_a_result": 0, "barrier_standard_error_eV": 0.1, "barrier_standard_error_is": "from the 0.14 eV by which such a contact's cells usually scatter", "chemical_potentials_against_the_elements_eV": {"Zn": -0.85, "Se": -0.85, "Ti": -0.64, "Ga": -0.43}, "cells": [{"contact_face": "(001)", "contact_strains_percent": [1.5, 1.5], "area_angstrom2": 80.3, "formula": "Ga37Se46Ti32Zn39", "electron_barrier_eV": 1.05, "hole_barrier_eV": 1.24, "interface_energy_J_per_m2": 0.35, "k_mesh": [4, 4, 1], "largest_force_eV_per_angstrom": 0.08, "relaxation_settled": true, "thickest_mixed_layer_angstrom": 0.4, "contact_atoms": 69, "contact_atoms_over_3.6_angstrom_from_the_semiconductors": 44, "structure_from_the_learned_potential": {"lattice_angstrom": [[-8.015, -4.007, 0.0], [4.007, -8.015, 0.0], [4.574, 0.146, 38.37]], "species": ["Ga", "Ga", "Ga", "Ga", "Ga", "Ga", "Ga", "Ga", "Ga", "Ga", "Ga", "Ga", "Ti", "Ti", "Ti", "Ti", "Ti", "Ti", "Ti", "Ti", "Se", "Se", "Se", "Se", "Se", "Se", "Zn", "Zn", "Zn", "Zn", "Se", "Se", "Se", "Se", "Se", "Zn", "Zn", "Zn", "Zn", "Zn", "Se", "Se", "Se", "Se", "Se", "Zn", "Zn", "Zn", "Zn", "Zn", "Se", "Se", "Se", "Se", "Se", "Zn", "Zn", "Zn", "Zn", "Zn", "Se", "Se", "Se", "Se", "Se", "Zn", "Zn", "Zn", "Zn", "Zn", "Se", "Se", "Se", "Se", "Se", "Zn", "Zn", "Zn", "Zn", "Zn", "Se", "Se", "Se", "Se", "Se", "Zn", "Zn", "Zn", "Zn", "Zn", "Se", "Se", "Se", "Se", "Se", "Zn", "Zn", "Zn", "Zn", "Se", "Se", "Se", "Se", "Se", "Ti", "Ti", "Ti", "Ti", "Ga", "Ti", "Ti", "Ti", "Ti", "Zn", "Ga", "Ga", "Ga", "Ga", "Ga", "Ga", "Ga", "Ga", "Ga", "Ga", "Ti", "Ti", "Ti", "Ti", "Ti", "Ti", "Ti", "Ti", "Ga", "Ga", "Ga", "Ga", "Ga", "Ga", "Ga", "Ga", "Ga", "Ga", "Ga", "Ga", "Ti", "Ti", "Ti", "Ti", "Ti", "Ti", "Ti", "Ti", "Ga", "Ga"], "cartesian_positions_angstrom": [[-4.653, -10.308, -15.43], [-0.377, -2.159, -15.416], [-2.442, -8.139, -15.364], [1.27, -4.132, -15.378], [-4.549, -5.992, -15.365], [-0.593, -6.155, -15.339], [-0.737, -10.104, -15.347], [-2.578, -4.319, -15.318], [1.38, -7.996, -15.335], [-6.548, -4.169, -15.324], [-2.548, -2.129, -13.701], [-4.673, -8.158, -13.539], [-2.885, -10.119, -13.508], [-0.637, -0.405, -13.441], [1.549, -5.986, -13.43], [-0.68, -3.946, -13.405], [-2.692, -6.35, -13.331], [-6.326, -6.201, -13.387], [-4.47, -3.846, -13.344], [-0.489, -8.323, -13.25], [-0.5, -5.969, -11.824], [-2.589, -8.426, -11.751], [3.16, -6.733, -11.705], [-0.105, -2.208, -11.534], [-4.488, -5.586, -11.599], [-3.938, -2.107, -11.354], [-1.496, -6.033, -9.6], [-6.142, -6.075, -9.787], [-2.012, -1.968, -9.789], [-1.739, -9.921, -9.722], [1.98, -4.139, -8.665], [1.976, -7.928, -8.605], [-6.107, -3.979, -8.529], [-1.988, -4.008, -8.466], [-1.95, -7.982, -8.313], [0.126, -3.978, -7.093], [-4.172, -7.997, -7.117], [3.864, -8.006, -7.102], [-4.071, -4.04, -7.093], [0.167, -8.041, -7.017], [0.014, -5.994, -5.664], [0.002, -1.99, -5.673], [-4.016, -10.003, -5.688], [-4.022, -6.018, -5.679], [-4.005, -2.047, -5.662], [-2.004, -2.004, -4.25], [2.004, -6.011, -4.25], [-6.011, -6.011, -4.25], [-2.004, -10.018, -4.25], [-2.004, -6.011, -4.25], [2.004, -8.014, -2.834], [2.004, -4.007, -2.834], [-6.011, -4.007, -2.834], [-2.004, -8.014, -2.834], [-2.004, -4.007, -2.834], [0.0, -4.007, -1.417], [0.0, 0.0, -1.417], [-4.007, -8.014, -1.417], [-4.007, -4.007, -1.417], [0.0, -8.014, -1.417], [0.0, -2.004, 0.0], [-4.007, -10.018, 0.0], [-4.007, -6.011, 0.0], [-4.007, -2.004, 0.0], [0.0, -6.011, 0.0], [2.004, -6.011, 1.417], [-6.011, -6.011, 1.417], [-2.004, -10.018, 1.417], [-2.004, -6.011, 1.417], [-2.004, -2.004, 1.417], [2.004, -4.007, 2.834], [-6.011, -4.007, 2.834], [-2.004, -8.014, 2.834], [-2.004, -4.007, 2.834], [2.004, -8.014, 2.834], [-8.014, -4.007, 4.25], [-4.007, -8.014, 4.25], [-4.007, -4.007, 4.25], [0.0, -8.014, 4.25], [0.0, -4.007, 4.25], [-4.01, -10.019, 5.674], [-3.992, -6.015, 5.672], [-4.006, -2.005, 5.673], [-0.008, -6.01, 5.673], [-0.02, -2.0, 5.672], [-6.013, -6.01, 7.018], [2.0, -6.097, 7.082], [-2.006, -9.932, 7.085], [-2.015, -1.865, 7.111], [-1.997, -6.149, 7.112], [-2.007, -4.007, 8.419], [-6.024, -7.998, 8.482], [-6.005, -4.026, 8.484], [-1.832, -8.061, 8.602], [1.823, -7.968, 8.601], [3.92, -7.97, 9.639], [-3.93, -8.057, 9.638], [-0.034, -3.998, 9.789], [-3.981, -4.014, 9.789], [-3.576, -6.094, 11.31], [-0.448, -1.918, 11.313], [-4.123, -2.245, 11.445], [0.092, -5.766, 11.449], [-4.015, -10.018, 11.49], [-4.12, -4.208, 13.141], [0.096, -3.802, 13.141], [-4.18, -7.878, 13.144], [-7.867, -4.137, 13.143], [-6.022, -6.007, 13.141], [-2.207, -1.957, 13.163], [-1.822, -6.053, 13.163], [1.948, -6.114, 13.177], [-1.966, -9.912, 13.176], [-0.011, -8.012, 13.51], [-2.01, -4.004, 15.052], [2.157, -8.027, 15.079], [-2.176, -7.994, 15.08], [1.992, -4.104, 15.106], [-6.017, -3.9, 15.107], [-0.124, -1.988, 15.111], [-3.9, -6.018, 15.112], [-4.016, -10.014, 15.116], [0.023, -5.832, 15.124], [-4.048, -2.173, 15.124], [-1.853, -6.076, 17.068], [-7.867, -4.075, 17.098], [-4.079, -4.171, 17.095], [1.933, -6.168, 17.072], [0.056, -3.834, 17.093], [-1.948, -9.854, 17.073], [-2.173, -1.933, 17.064], [-4.175, -7.939, 17.093], [-6.018, -6.006, 17.129], [-0.007, -8.011, 17.078], [-0.134, -1.979, 19.061], [-2.12, -7.989, 19.05], [0.015, -5.89, 19.044], [-5.996, -3.88, 19.061], [-3.89, -6.026, 19.061], [2.098, -8.033, 19.048], [-2.006, -3.998, 19.057], [-4.017, -10.009, 19.051], [-4.029, -2.108, 19.051], [1.975, -4.116, 19.058], [-1.828, -6.067, 21.017], [-7.88, -4.062, 21.009], [-4.076, -4.167, 21.024], [1.928, -6.158, 21.018], [0.074, -3.834, 21.035], [-1.963, -9.852, 21.026], [-2.173, -1.933, 21.048], [-4.186, -7.942, 21.03], [-6.022, -5.994, 21.021], [-0.005, -8.01, 21.0]]}, "structure_relaxed_in_r2scan": {"lattice_angstrom": [[-8.015, -4.007, 0.0], [4.007, -8.015, 0.0], [4.581, 0.143, 38.33]], "species": ["Ga", "Ga", "Ga", "Ga", "Ga", "Ga", "Ga", "Ga", "Ga", "Ga", "Ga", "Ga", "Ti", "Ti", "Ti", "Ti", "Ti", "Ti", "Ti", "Ti", "Se", "Se", "Se", "Se", "Se", "Se", "Zn", "Zn", "Zn", "Zn", "Se", "Se", "Se", "Se", "Se", "Zn", "Zn", "Zn", "Zn", "Zn", "Se", "Se", "Se", "Se", "Se", "Zn", "Zn", "Zn", "Zn", "Zn", "Se", "Se", "Se", "Se", "Se", "Zn", "Zn", "Zn", "Zn", "Zn", "Se", "Se", "Se", "Se", "Se", "Zn", "Zn", "Zn", "Zn", "Zn", "Se", "Se", "Se", "Se", "Se", "Zn", "Zn", "Zn", "Zn", "Zn", "Se", "Se", "Se", "Se", "Se", "Zn", "Zn", "Zn", "Zn", "Zn", "Se", "Se", "Se", "Se", "Se", "Zn", "Zn", "Zn", "Zn", "Se", "Se", "Se", "Se", "Se", "Ti", "Ti", "Ti", "Ti", "Ga", "Ti", "Ti", "Ti", "Ti", "Zn", "Ga", "Ga", "Ga", "Ga", "Ga", "Ga", "Ga", "Ga", "Ga", "Ga", "Ti", "Ti", "Ti", "Ti", "Ti", "Ti", "Ti", "Ti", "Ga", "Ga", "Ga", "Ga", "Ga", "Ga", "Ga", "Ga", "Ga", "Ga", "Ga", "Ga", "Ti", "Ti", "Ti", "Ti", "Ti", "Ti", "Ti", "Ti", "Ga", "Ga"], "cartesian_positions_angstrom": [[-4.664, -10.339, -15.427], [-0.369, -2.172, -15.392], [-2.426, -8.14, -15.372], [1.231, -4.171, -15.377], [-4.548, -5.966, -15.352], [-0.6, -6.155, -15.31], [-0.766, -10.112, -15.338], [-2.567, -4.347, -15.32], [1.355, -7.971, -15.342], [-6.569, -4.15, -15.321], [-2.569, -2.115, -13.783], [-4.657, -8.156, -13.684], [-2.934, -10.082, -13.512], [-0.671, -0.402, -13.466], [1.574, -5.992, -13.4], [-0.718, -3.943, -13.374], [-2.7, -6.386, -13.34], [-6.315, -6.206, -13.408], [-4.459, -3.834, -13.358], [-0.476, -8.31, -13.264], [-0.496, -5.968, -11.804], [-2.593, -8.424, -11.749], [3.186, -6.781, -11.671], [-0.075, -2.21, -11.519], [-4.521, -5.579, -11.604], [-3.902, -2.116, -11.348], [-1.505, -6.034, -9.598], [-6.152, -6.061, -9.774], [-1.99, -1.968, -9.795], [-1.721, -9.908, -9.741], [1.988, -4.14, -8.658], [1.975, -7.925, -8.593], [-6.103, -3.962, -8.521], [-1.976, -4.003, -8.453], [-1.948, -7.983, -8.301], [0.14, -3.973, -7.09], [-4.176, -7.999, -7.112], [3.865, -7.998, -7.1], [-4.068, -4.039, -7.094], [0.17, -8.041, -7.006], [0.017, -5.99, -5.657], [0.004, -1.984, -5.667], [-4.018, -10.002, -5.677], [-4.02, -6.016, -5.673], [-4.005, -2.049, -5.654], [-2.004, -2.004, -4.25], [2.004, -6.011, -4.25], [-6.011, -6.011, -4.25], [-2.004, -10.018, -4.25], [-2.004, -6.011, -4.25], [2.004, -8.014, -2.834], [2.004, -4.007, -2.834], [-6.011, -4.007, -2.834], [-2.004, -8.014, -2.834], [-2.004, -4.007, -2.834], [0.0, -4.007, -1.417], [0.0, 0.0, -1.417], [-4.007, -8.014, -1.417], [-4.007, -4.007, -1.417], [0.0, -8.014, -1.417], [0.0, -2.004, 0.0], [-4.007, -10.018, 0.0], [-4.007, -6.011, 0.0], [-4.007, -2.004, 0.0], [0.0, -6.011, 0.0], [2.004, -6.011, 1.417], [-6.011, -6.011, 1.417], [-2.004, -10.018, 1.417], [-2.004, -6.011, 1.417], [-2.004, -2.004, 1.417], [2.004, -4.007, 2.834], [-6.011, -4.007, 2.834], [-2.004, -8.014, 2.834], [-2.004, -4.007, 2.834], [2.004, -8.014, 2.834], [-8.014, -4.007, 4.25], [-4.007, -8.014, 4.25], [-4.007, -4.007, 4.25], [0.0, -8.014, 4.25], [0.0, -4.007, 4.25], [-4.009, -10.018, 5.674], [-3.988, -6.014, 5.668], [-4.005, -2.004, 5.664], [-0.007, -6.01, 5.664], [-0.024, -2.0, 5.668], [-6.013, -6.01, 7.017], [1.997, -6.1, 7.087], [-2.002, -9.928, 7.088], [-2.019, -1.866, 7.12], [-1.993, -6.146, 7.121], [-2.008, -4.006, 8.423], [-6.019, -7.993, 8.483], [-6.01, -4.027, 8.483], [-1.82, -8.06, 8.598], [1.814, -7.967, 8.596], [3.914, -7.969, 9.647], [-3.922, -8.056, 9.646], [-0.034, -3.942, 9.812], [-3.982, -4.068, 9.814], [-3.55, -6.125, 11.32], [-0.47, -1.884, 11.319], [-4.098, -2.277, 11.43], [0.077, -5.73, 11.431], [-4.015, -10.015, 11.486], [-4.131, -4.217, 13.18], [0.108, -3.788, 13.181], [-4.218, -7.902, 13.164], [-7.821, -4.111, 13.164], [-6.018, -6.006, 13.156], [-2.219, -1.95, 13.2], [-1.801, -6.054, 13.203], [1.906, -6.098, 13.17], [-1.923, -9.926, 13.167], [-0.008, -8.011, 13.535], [-2.012, -4.003, 15.066], [2.152, -8.004, 15.08], [-2.166, -8.016, 15.077], [1.991, -4.122, 15.135], [-6.013, -3.884, 15.136], [-0.116, -1.976, 15.101], [-3.907, -6.029, 15.101], [-4.016, -10.015, 15.097], [0.024, -5.846, 15.122], [-4.046, -2.161, 15.121], [-1.856, -6.095, 17.032], [-7.859, -4.089, 17.071], [-4.093, -4.168, 17.054], [1.916, -6.172, 17.076], [0.069, -3.836, 17.053], [-1.933, -9.846, 17.075], [-2.168, -1.91, 17.033], [-4.18, -7.925, 17.067], [-6.018, -6.006, 17.1], [-0.007, -8.01, 17.084], [-0.143, -2.002, 19.041], [-2.142, -7.986, 19.03], [-0.009, -5.87, 19.033], [-6.0, -3.874, 19.036], [-3.878, -6.01, 19.036], [2.124, -8.033, 19.037], [-2.012, -4.001, 19.039], [-4.023, -10.009, 19.036], [-4.01, -2.133, 19.033], [1.977, -4.131, 19.038], [-1.829, -6.085, 21.022], [-7.858, -4.089, 20.992], [-4.104, -4.183, 21.026], [1.91, -6.165, 20.998], [0.087, -3.831, 21.038], [-1.947, -9.845, 20.978], [-2.18, -1.916, 21.033], [-4.186, -7.928, 21.004], [-6.021, -6.006, 20.993], [-0.007, -8.012, 20.98]]}}, {"contact_face": "(001)", "contact_strains_percent": [1.5, 1.5], "area_angstrom2": 80.3, "formula": "Ga37Se48Ti31Zn39", "electron_barrier_eV": 0.86, "hole_barrier_eV": 1.43, "interface_energy_J_per_m2": 0.4, "rough_electron_barriers_at_the_semiconductors_upper_and_lower_faces_from_the_field_in_its_middle_eV": [0.99, 0.73], "k_mesh": [4, 4, 1], "largest_force_eV_per_angstrom": 0.11, "relaxation_settled": true, "thickest_mixed_layer_angstrom": 0.0, "contact_atoms": 68, "contact_atoms_over_3.6_angstrom_from_the_semiconductors": 47, "structure_from_the_learned_potential": {"lattice_angstrom": [[4.007, 8.015, 0.0], [-8.015, 4.007, 0.0], [-2.78, 2.251, 38.576]], "species": ["Ga", "Ga", "Ga", "Ga", "Ga", "Ga", "Ga", "Ga", "Ga", "Ga", "Ga", "Ti", "Ti", "Ti", "Ti", "Ti", "Ti", "Ti", "Ti", "Se", "Se", "Se", "Se", "Se", "Se", "Se", "Zn", "Zn", "Zn", "Zn", "Zn", "Se", "Se", "Se", "Se", "Se", "Zn", "Zn", "Zn", "Zn", "Zn", "Se", "Se", "Se", "Se", "Se", "Zn", "Zn", "Zn", "Zn", "Zn", "Se", "Se", "Se", "Se", "Se", "Zn", "Zn", "Zn", "Zn", "Zn", "Se", "Se", "Se", "Se", "Se", "Zn", "Zn", "Zn", "Zn", "Zn", "Se", "Se", "Se", "Se", "Se", "Zn", "Zn", "Zn", "Zn", "Zn", "Se", "Se", "Se", "Se", "Se", "Zn", "Zn", "Zn", "Zn", "Zn", "Se", "Se", "Se", "Se", "Se", "Zn", "Zn", "Zn", "Zn", "Se", "Se", "Se", "Se", "Se", "Se", "Ga", "Ti", "Ti", "Ti", "Ti", "Ti", "Ti", "Ti", "Ga", "Ga", "Ga", "Ga", "Ga", "Ga", "Ga", "Ga", "Ga", "Ga", "Ga", "Ti", "Ti", "Ti", "Ti", "Ti", "Ti", "Ti", "Ti", "Ga", "Ga", "Ga", "Ga", "Ga", "Ga", "Ga", "Ga", "Ga", "Ga", "Ga", "Ga", "Ti", "Ti", "Ti", "Ti", "Ti", "Ti", "Ti", "Ti", "Ga", "Ga"], "cartesian_positions_angstrom": [[-3.063, 7.78, -15.65], [-3.275, 5.058, -15.633], [-3.754, 2.021, -15.624], [-0.253, 7.442, -15.609], [-6.362, 5.583, -15.562], [-1.057, 1.81, -15.564], [-2.929, 10.55, -15.537], [-0.735, 4.535, -15.546], [-5.785, 8.135, -15.509], [2.574, 7.12, -15.507], [-5.17, 3.771, -13.878], [-1.488, 9.165, -13.817], [-4.429, 6.355, -13.646], [-2.64, 3.314, -13.618], [-1.515, 6.227, -13.61], [0.576, 3.333, -13.539], [-7.684, 4.348, -13.515], [-4.678, 9.519, -13.482], [1.191, 8.258, -13.451], [0.854, 5.789, -12.41], [-3.072, 8.001, -12.258], [-1.168, 1.918, -12.213], [-6.136, 5.905, -11.934], [-2.827, 5.027, -11.846], [-0.21, 9.792, -11.78], [-4.002, 10.867, -11.37], [2.007, 6.106, -10.107], [-2.041, 10.072, -10.099], [-2.15, 5.9, -9.699], [-1.204, 1.948, -9.681], [-6.737, 5.999, -9.574], [-2.022, 8.032, -8.636], [2.006, 4.124, -8.609], [1.926, 7.987, -8.531], [-5.961, 3.944, -8.485], [-1.963, 3.923, -8.397], [3.989, 7.955, -7.113], [-4.029, 8.036, -7.137], [-0.043, 8.028, -7.098], [0.078, 4.059, -7.038], [-4.015, 4.004, -7.02], [-0.009, 10.001, -5.665], [-4.007, 6.046, -5.697], [-4.009, 9.994, -5.678], [0.013, 1.986, -5.711], [-0.003, 6.049, -5.662], [2.004, 6.011, -4.25], [-2.004, 2.004, -4.25], [-2.004, 6.011, -4.25], [-2.004, 10.018, -4.25], [-6.011, 6.011, -4.25], [2.004, 8.014, -2.834], [-2.004, 4.007, -2.834], [-2.004, 8.014, -2.834], [-6.011, 4.007, -2.834], [-6.011, 8.014, -2.834], [-4.007, 8.014, -1.417], [0.0, 0.0, -1.417], [0.0, 4.007, -1.417], [0.0, 8.014, -1.417], [-4.007, 4.007, -1.417], [-4.007, 10.018, 0.0], [0.0, 2.004, 0.0], [0.0, 6.011, 0.0], [0.0, 10.018, 0.0], [-4.007, 6.011, 0.0], [-2.004, 6.011, 1.417], [-2.004, 10.018, 1.417], [-6.011, 6.011, 1.417], [2.004, 6.011, 1.417], [-2.004, 2.004, 1.417], [-2.004, 8.014, 2.834], [-6.011, 4.007, 2.834], [-6.011, 8.014, 2.834], [2.004, 8.014, 2.834], [-2.004, 4.007, 2.834], [0.0, 4.007, 4.25], [0.0, 8.014, 4.25], [-4.007, 4.007, 4.25], [-4.007, 8.014, 4.25], [0.0, 0.0, 4.25], [-0.008, 6.006, 5.678], [-0.015, 10.012, 5.674], [-4.007, 6.017, 5.663], [-3.999, 10.021, 5.674], [-0.004, 2.005, 5.668], [2.008, 5.998, 7.046], [-6.014, 5.969, 7.076], [-2.006, 2.058, 7.078], [-2.017, 5.862, 7.092], [-2.005, 10.175, 7.112], [-2.029, 8.012, 8.412], [1.998, 7.982, 8.515], [-5.997, 8.033, 8.539], [-2.188, 3.942, 8.564], [-5.845, 4.095, 8.575], [-0.116, 4.0, 9.666], [-7.912, 3.996, 9.687], [-0.071, 7.916, 9.796], [-3.947, 8.045, 9.874], [-0.846, 5.899, 11.255], [-3.011, 10.196, 11.296], [0.29, 9.7, 11.431], [-4.225, 6.231, 11.552], [-0.22, 2.113, 11.588], [2.093, 5.999, 11.789], [-6.189, 5.803, 12.985], [0.448, 4.494, 13.046], [-4.395, 8.406, 13.08], [3.729, 7.569, 13.056], [0.623, 7.609, 13.082], [-1.374, 10.627, 13.162], [-2.224, 2.448, 13.189], [-2.336, 5.533, 13.204], [-1.881, 8.071, 13.566], [-3.814, 4.014, 15.029], [-3.2, 9.848, 15.064], [2.147, 6.069, 15.083], [-1.491, 0.763, 15.075], [-6.171, 7.346, 15.094], [-0.519, 6.284, 15.102], [-6.565, 4.352, 15.101], [-0.033, 9.327, 15.122], [-1.037, 3.728, 15.13], [-3.618, 6.776, 15.179], [-4.5, 8.501, 17.072], [-2.439, 2.462, 17.074], [0.606, 4.684, 17.107], [-1.384, 10.702, 17.028], [-4.293, 11.437, 17.084], [-2.28, 5.398, 17.056], [0.814, 7.607, 17.097], [-5.217, 5.595, 17.105], [0.185, 2.042, 17.119], [-1.846, 8.051, 17.083], [-3.088, 9.764, 19.028], [-1.094, 3.747, 19.066], [-6.142, 7.304, 19.062], [-0.127, 9.318, 19.034], [-1.536, 0.788, 19.075], [-3.53, 6.79, 19.041], [2.177, 6.054, 19.06], [-3.827, 4.038, 19.042], [-0.593, 6.35, 19.046], [-6.6, 4.334, 19.06], [-4.448, 8.481, 20.989], [-2.49, 2.489, 21.046], [0.604, 4.696, 21.031], [-1.379, 10.685, 20.989], [-4.294, 11.432, 21.068], [-2.267, 5.431, 21.03], [0.772, 7.628, 21.017], [-5.19, 5.595, 21.017], [0.162, 2.049, 21.034], [-1.83, 8.055, 20.996]]}, "structure_relaxed_in_r2scan": {"lattice_angstrom": [[4.007, 8.015, 0.0], [-8.015, 4.007, 0.0], [-2.753, 2.253, 38.525]], "species": ["Ga", "Ga", "Ga", "Ga", "Ga", "Ga", "Ga", "Ga", "Ga", "Ga", "Ga", "Ti", "Ti", "Ti", "Ti", "Ti", "Ti", "Ti", "Ti", "Se", "Se", "Se", "Se", "Se", "Se", "Se", "Zn", "Zn", "Zn", "Zn", "Zn", "Se", "Se", "Se", "Se", "Se", "Zn", "Zn", "Zn", "Zn", "Zn", "Se", "Se", "Se", "Se", "Se", "Zn", "Zn", "Zn", "Zn", "Zn", "Se", "Se", "Se", "Se", "Se", "Zn", "Zn", "Zn", "Zn", "Zn", "Se", "Se", "Se", "Se", "Se", "Zn", "Zn", "Zn", "Zn", "Zn", "Se", "Se", "Se", "Se", "Se", "Zn", "Zn", "Zn", "Zn", "Zn", "Se", "Se", "Se", "Se", "Se", "Zn", "Zn", "Zn", "Zn", "Zn", "Se", "Se", "Se", "Se", "Se", "Zn", "Zn", "Zn", "Zn", "Se", "Se", "Se", "Se", "Se", "Se", "Ga", "Ti", "Ti", "Ti", "Ti", "Ti", "Ti", "Ti", "Ga", "Ga", "Ga", "Ga", "Ga", "Ga", "Ga", "Ga", "Ga", "Ga", "Ga", "Ti", "Ti", "Ti", "Ti", "Ti", "Ti", "Ti", "Ti", "Ga", "Ga", "Ga", "Ga", "Ga", "Ga", "Ga", "Ga", "Ga", "Ga", "Ga", "Ga", "Ti", "Ti", "Ti", "Ti", "Ti", "Ti", "Ti", "Ti", "Ga", "Ga"], "cartesian_positions_angstrom": [[-3.086, 7.784, -15.636], [-3.292, 5.083, -15.628], [-3.747, 2.019, -15.613], [-0.274, 7.445, -15.592], [-6.41, 5.595, -15.558], [-1.078, 1.81, -15.56], [-2.945, 10.532, -15.552], [-0.766, 4.526, -15.526], [-5.803, 8.124, -15.501], [2.573, 7.123, -15.496], [-5.178, 3.762, -13.976], [-1.507, 9.147, -13.83], [-4.466, 6.348, -13.636], [-2.656, 3.332, -13.599], [-1.544, 6.257, -13.599], [0.518, 3.306, -13.544], [-7.705, 4.343, -13.512], [-4.688, 9.491, -13.485], [1.237, 8.267, -13.462], [0.848, 5.803, -12.377], [-3.08, 7.986, -12.253], [-1.209, 1.898, -12.195], [-6.152, 5.914, -11.918], [-2.863, 5.02, -11.828], [-0.232, 9.791, -11.812], [-3.977, 10.868, -11.368], [2.04, 6.108, -10.102], [-2.031, 10.09, -10.086], [-2.211, 5.934, -9.694], [-1.123, 1.938, -9.64], [-6.751, 5.988, -9.529], [-2.013, 8.049, -8.618], [2.055, 4.131, -8.602], [1.908, 7.98, -8.525], [-5.922, 3.924, -8.459], [-1.979, 3.95, -8.411], [3.992, 7.965, -7.142], [-4.01, 8.051, -7.12], [-0.042, 8.012, -7.087], [0.085, 4.056, -7.081], [-3.985, 3.998, -7.0], [-0.003, 9.989, -5.645], [-4.005, 6.051, -5.68], [-4.005, 10.012, -5.663], [0.015, 1.993, -5.711], [-0.004, 6.031, -5.653], [2.004, 6.011, -4.25], [-2.004, 2.004, -4.25], [-2.004, 6.011, -4.25], [-2.004, 10.018, -4.25], [-6.011, 6.011, -4.25], [2.004, 8.014, -2.834], [-2.004, 4.007, -2.834], [-2.004, 8.014, -2.834], [-6.011, 4.007, -2.834], [-6.011, 8.014, -2.834], [-4.007, 8.014, -1.417], [0.0, 0.0, -1.417], [0.0, 4.007, -1.417], [0.0, 8.014, -1.417], [-4.007, 4.007, -1.417], [-4.007, 10.018, 0.0], [0.0, 2.004, 0.0], [0.0, 6.011, 0.0], [0.0, 10.018, 0.0], [-4.007, 6.011, 0.0], [-2.004, 6.011, 1.417], [-2.004, 10.018, 1.417], [-6.011, 6.011, 1.417], [2.004, 6.011, 1.417], [-2.004, 2.004, 1.417], [-2.004, 8.014, 2.834], [-6.011, 4.007, 2.834], [-6.011, 8.014, 2.834], [2.004, 8.014, 2.834], [-2.004, 4.007, 2.834], [0.0, 4.007, 4.25], [0.0, 8.014, 4.25], [-4.007, 4.007, 4.25], [-4.007, 8.014, 4.25], [0.0, 0.0, 4.25], [-0.008, 6.007, 5.675], [-0.023, 10.011, 5.668], [-4.012, 6.014, 5.658], [-3.998, 10.019, 5.67], [-0.003, 2.003, 5.665], [2.01, 5.995, 7.053], [-6.017, 5.952, 7.087], [-2.012, 2.056, 7.073], [-2.019, 5.872, 7.098], [-2.011, 10.158, 7.129], [-2.043, 8.002, 8.435], [2.006, 7.986, 8.507], [-6.006, 8.022, 8.539], [-2.199, 3.942, 8.544], [-5.846, 4.079, 8.578], [-0.13, 3.98, 9.673], [-7.912, 3.996, 9.724], [-0.058, 7.884, 9.818], [-3.974, 8.024, 9.923], [-0.895, 5.892, 11.24], [-2.987, 10.146, 11.298], [0.315, 9.729, 11.4], [-4.276, 6.177, 11.586], [-0.211, 2.091, 11.549], [2.083, 6.035, 11.723], [-6.246, 5.898, 13.037], [0.488, 4.584, 13.051], [-4.41, 8.483, 13.077], [3.698, 7.488, 13.078], [0.636, 7.607, 13.075], [-1.349, 10.562, 13.179], [-2.234, 2.44, 13.198], [-2.344, 5.53, 13.226], [-1.883, 8.05, 13.543], [-3.806, 4.009, 15.047], [-3.177, 9.835, 15.088], [2.158, 6.082, 15.082], [-1.47, 0.76, 15.061], [-6.162, 7.381, 15.101], [-0.506, 6.296, 15.11], [-6.547, 4.375, 15.064], [-0.027, 9.321, 15.117], [-1.026, 3.726, 15.114], [-3.622, 6.789, 15.164], [-4.476, 8.5, 17.07], [-2.424, 2.455, 17.047], [0.596, 4.68, 17.092], [-1.379, 10.707, 16.997], [-4.261, 11.457, 17.056], [-2.258, 5.413, 17.03], [0.819, 7.624, 17.064], [-5.22, 5.631, 17.103], [0.19, 2.049, 17.091], [-1.831, 8.061, 17.04], [-3.084, 9.774, 19.01], [-1.1, 3.754, 19.039], [-6.137, 7.321, 19.044], [-0.111, 9.326, 19.007], [-1.531, 0.776, 19.052], [-3.521, 6.786, 19.015], [2.185, 6.067, 19.036], [-3.821, 4.044, 19.017], [-0.568, 6.35, 19.024], [-6.582, 4.338, 19.032], [-4.422, 8.478, 20.964], [-2.472, 2.489, 21.013], [0.602, 4.694, 21.004], [-1.378, 10.673, 20.957], [-4.271, 11.443, 21.037], [-2.249, 5.45, 20.999], [0.769, 7.642, 20.996], [-5.189, 5.612, 20.973], [0.171, 2.055, 21.023], [-1.819, 8.058, 20.977]]}}], "notes_on_the_results": {"notes": ["in cells 1 and 2 the two interfaces together are rich in the semiconductor's anions, as the search could choose among a face's endings and add atoms; a real contact with fewer to draw on could have another barrier", "the search could add or remove atoms at the chemical potentials given, as if from a reservoir, and the interface energy includes what that gained; had the two crystals been their only source, with pure elements left over, the same cells would give 1.49 J/m², or less if those elements reacted in turn", "the calculated gap is 0.2 to 0.4 eV narrower than the measured one"]}, "run_times": ["structure search with the learned potential PET-MAD, 3 runs (154 to 204 atoms): 1,072 to 1,527 s each on 16 vCPUs (AMD EPYC).", "r²SCAN relaxation in our DFT code, 2 runs (154 to 155 atoms): 182 to 334 s each on 16 vCPUs (AMD EPYC).", "r²SCAN single point in our DFT code (154 atoms): 544 s on 60 vCPUs (AMD EPYC).", "r²SCAN single point in our DFT code (155 atoms): 231 s on 60 vCPUs (AMD EPYC)."]}